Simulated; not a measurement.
{"material": "A free film of polar orthorhombic (Pca2₁) Hf0.5Zr0.5O2 with (111) faces, 6 layers of cations thick, at its crystal's own lattice, with 1 × (OH⁻ added on the polarisation's positive face and H⁺ added on its negative one) in the cell, doped with 1 × (2 N for O and 1 O vacancy) in the cell", "series": ["A free film of Hf0.5Zr0.5O2, 6 layers of cations thick, with 4 in each, at its crystal's own lattice, doped with 1 × (2 N for O and 1 O vacancy) in the cell. What changes is the phase and its face.", "A free film of a compound in the phase polar orthorhombic (Pca2₁) with (111) faces, 6 layers of cations thick, at its crystal's own lattice, with 1 × (OH⁻ added on the polarisation's positive face and H⁺ added on its negative one) in the cell, doped with 1 × (2 N for O and 1 O vacancy) in the cell. What changes is the compound.", "A free film of polar orthorhombic (Pca2₁) Hf0.5Zr0.5O2 with (111) faces, 6 layers of cations thick, at its crystal's own lattice, with 1 × (OH⁻ added on the polarisation's positive face and H⁺ added on its negative one) in the cell, doped with 1 × (a dopant's neutral group) in the cell. What changes is the dopant."], "method": "Plane-wave PAW DFT in VASP 6.6.1, with static nuclei and a 600 eV cutoff, on a neutral periodic film of Zr12Hf12O46N2H2 with 14 Å of vacuum and a dipole correction. It was cut from the crystal's r²SCAN+rVV10 structure (indexed on a cell of 5.248, 5.039 and 5.061 Å at 90.0°, 90.2° and 90.0°), with a face of 7.142 × 7.275 Å at 60.9°. Hf and Zr fill alternate planes, which cross the film. Energies are on a 1×2 k-mesh that is shifted off Γ. Levels are on a 2×2 one with Γ, which can miss a band's edge, and so are HSE06's energies, as differences from r²SCAN+rVV10's. One-shot HSE06 is HSE06's energy and levels on r²SCAN+rVV10's orbitals, without self-consistency. There is no vibrational energy, substrate or electrode. The cell has 24 cation sites, 4 in each layer, so the dopants aren't dilute. At each depth the learned potential PET-MAD, with an electrostatic term of ours, searched their sites and surroundings, from the undoped film's r²SCAN+rVV10 structure. The dopants stay in the named layers of cations, or for an anion beside them, and anything that only balances their charge may lie about a layer further. The middle is only 2 layers under a face's, so it isn't the bulk. It is both central layers, which dopants may share, so the sign of the vacuum's step there can depend on which the search took. The faces' water and hydroxyls start as in the undoped film. Their protons may move, and their O may be replaced or taken, but they weren't otherwise searched again. A vacancy is the undoped film's site that ends empty, so one at an adsorbed water's or hydroxyl's place means that this has filled the vacancy in the lattice. r²SCAN+rVV10 relaxed the lowest few, with every atom free and steps from PET-MAD, and the other functionals' values are single points on the lowest that keeps the phase, or failing that the lowest. For the solution energy the undoped film takes up 2 NH3 and gives off 3 H2O, with molecules as free ones at 0 K. By our own mark, a doped film keeps its phase if the bonds of the half of its cations that lie furthest from the dopants are, as vectors, within 0.16 Å of the undoped film's on average.", "known_errors": ["r²SCAN+rVV10's segregation energies, against 4 estimated from annealed surfaces (Y in ZrO2 and Al2O3, Ca in MgO and Mg in Al2O3): 143% off on average (our mark is 50%), and 3 are too large in size; 4 of 4 have the right sign. This missed our marks. Their trends across dopants, and the solution energies, are unchecked.", "The crystals' ionisation energies in HSE06, one-shot or self-consistent, against 9 from photoemission on oxides and GaN: 7% off on average (our mark is 10%), and 3 are too large in size; the changes between them are 71% off (mark 50%), and 24 of 27 go the right way. This missed our marks.", "A search with twice the effort, from another seed, found a lower form, by over 0.05 eV a cell, in 3 of 35 of the dopants' depths that keep their phase. The largest gain was 1.05 eV a cell, or 70% of their mean solution energy.", "With hydrogen on the faces, the levels depend on which of several nearly tied arrangements is lowest. In 33 of our first 94 watered films with several forms, those within 0.1 eV of each other differed by over 0.5 eV in the vacuum's step, and by up to 1.9 eV, or 30% of an ionisation energy.", "In PBEsol, Quantum ESPRESSO's energies for each area differ from VASP's by 1.1% on average, in 82 of our bare films.", "On average over the 306 of our bare Hf0.5Zr0.5O2 films that had both, one-shot HSE06 differs from self-consistent HSE06 by 0.2% in the energy for each area, +0.05 eV (+0.6%) in the ionisation energy and +0.13 eV (+2.4%) in the gap.", "A dopant's own empty level may be further off. One-shot gaps are wider than self-consistent ones by 10% in TiO2, 32% in CeO2, and within 5% of them in our other compounds that had both.", "A doped film often has several nearly tied forms, and which is lowest can change the vacuum's step by 1 eV, or as much as its whole size."], "doubts": ["Some of these results are doubtful; see the notes after them."], "thickness_at_the_crystal's_density_nm": 1.77, "the_polarisation's_positive_face": "bottom", "segregation_energy_eV_per_N": {"about": "The film's energy with the dopants there, over that with them in its middle.", "in the top layer": {"r²SCAN+rVV10": -0.774, "r²SCAN": -0.767, "PBEsol": -0.603, "LDA": -0.577, "one-shot HSE06": -0.686, "methods_agree_on_the_sign": "yes"}, "in the bottom layer": {"r²SCAN+rVV10": -1.029, "r²SCAN": -1.024, "PBEsol": -0.898, "LDA": -0.89, "one-shot HSE06": -1.006, "methods_agree_on_the_sign": "yes"}}, "about_the_edges": "Against the vacuum beside each face. The film's own edges are its last filled and first empty levels, wherever in the film they lie.", "the_undoped_film's_own_edges_eV": {"r²SCAN+rVV10": {"top": {"ionisation_energy": 5.94, "electron_affinity": 1.89}, "bottom": {"ionisation_energy": 6.58, "electron_affinity": 2.53}, "gap": 4.06}, "one-shot HSE06": {"top": {"ionisation_energy": 6.71, "electron_affinity": 1.41}, "bottom": {"ionisation_energy": 7.35, "electron_affinity": 2.05}, "gap": 5.3}}, "about_the_sites": "Coordinations are Hoppe's effective ones, with their weighted bond lengths, and charges are Bader's. A vacancy's place is the undoped film's O site that is left over when the others are paired with the doped film's anions. Those often move so that two or more sites share the vacancy, and another of them, a few Å away, could then as well have been given.", "with_the_dopants": {"in the top layer": {"search": "PET-MAD relaxed 1250 starts, of which 0 left the phase, and r²SCAN+rVV10 relaxed 5. The others ended +0.04, +0.06, +0.06 and +0.08 eV from this one.", "r²SCAN+rVV10_change_in_the_bonds_far_from_them_A": 0.0, "that_change_in_each_layer_from_the_top_A": [0.58, 0.11, 0.02, 0.0, 0.0, 0.0], "solution_energy_eV_per_N": {"r²SCAN+rVV10": 2.437, "r²SCAN": 2.387, "PBEsol": 2.214, "LDA": 2.421, "one-shot HSE06": 2.207, "methods_agree_on_the_sign": "yes"}, "change_from_the_undoped_film_in_the_top's_vacuum_over_the_bottom's_eV": {"r²SCAN+rVV10": 0.3, "r²SCAN": 0.3, "PBEsol": 0.28, "LDA": 0.26}, "the_film's_own_edges_eV": {"r²SCAN+rVV10": {"top": {"ionisation_energy": 6.04, "electron_affinity": 2.26}, "bottom": {"ionisation_energy": 6.38, "electron_affinity": 2.6}, "gap": 3.78}, "one-shot HSE06": {"top": {"ionisation_energy": 6.58, "electron_affinity": 1.79}, "bottom": {"ionisation_energy": 6.91, "electron_affinity": 2.13}, "gap": 4.79}}, "r²SCAN+rVV10_sites": [{"what": "N", "depth_under_the_top_layer_A": -0.86, "as": "1 NH on 3 cations at 2.31 Å, -1.25 e"}, {"what": "N", "depth_under_the_top_layer_A": -0.81, "distances_to_those_before_A": [3.53], "as": "1 N on 3 cations at 2.11 Å, -1.67 e"}, {"what": "O vacancy", "depth_under_the_top_layer_A": -1.3, "distances_to_those_before_A": [3.64, 2.97]}]}, "in the middle": {"search": "PET-MAD relaxed 857 starts, of which 65 left the phase, and r²SCAN+rVV10 relaxed 3. The others ended +0.03 and +0.04 eV from this one.", "r²SCAN+rVV10_change_in_the_bonds_far_from_them_A": 0.05, "that_change_in_each_layer_from_the_top_A": [0.01, 0.07, 0.31, 0.59, 0.14, 0.03], "solution_energy_eV_per_N": {"r²SCAN+rVV10": 3.211, "r²SCAN": 3.154, "PBEsol": 2.817, "LDA": 2.998, "one-shot HSE06": 2.893, "methods_agree_on_the_sign": "yes"}, "change_from_the_undoped_film_in_the_top's_vacuum_over_the_bottom's_eV": {"r²SCAN+rVV10": -0.1, "r²SCAN": -0.1, "PBEsol": -0.1, "LDA": -0.11}, "the_film's_own_edges_eV": {"r²SCAN+rVV10": {"top": {"ionisation_energy": 5.84, "electron_affinity": 1.92}, "bottom": {"ionisation_energy": 6.58, "electron_affinity": 2.66}, "gap": 3.92}, "one-shot HSE06": {"top": {"ionisation_energy": 6.6, "electron_affinity": 1.46}, "bottom": {"ionisation_energy": 7.35, "electron_affinity": 2.2}, "gap": 5.15}}, "r²SCAN+rVV10_sites": [{"what": "O vacancy", "depth_under_the_top_layer_A": 8.61}, {"what": "N", "depth_under_the_top_layer_A": 8.05, "distances_to_those_before_A": [4.15], "as": "1 N on 4 cations at 2.09 Å, -1.63 e"}, {"what": "N", "depth_under_the_top_layer_A": 6.58, "distances_to_those_before_A": [4.62, 4.36], "as": "1 N on 4 cations at 2.19 Å, -1.78 e"}]}, "in the bottom layer": {"search": "PET-MAD relaxed 1200 starts, of which 0 left the phase, and r²SCAN+rVV10 relaxed 3. Of PET-MAD's starts, 2 came from the forms that like dopants or hosts take. The others ended +0.00 and +0.05 eV from this one.", "r²SCAN+rVV10_change_in_the_bonds_far_from_them_A": 0.0, "that_change_in_each_layer_from_the_top_A": [0.0, 0.0, 0.0, 0.01, 0.07, 0.39], "solution_energy_eV_per_N": {"r²SCAN+rVV10": 2.182, "r²SCAN": 2.13, "PBEsol": 1.918, "LDA": 2.108, "one-shot HSE06": 1.886, "methods_agree_on_the_sign": "yes"}, "change_from_the_undoped_film_in_the_top's_vacuum_over_the_bottom's_eV": {"r²SCAN+rVV10": 0.29, "r²SCAN": 0.3, "PBEsol": 0.29, "LDA": 0.31}, "the_film's_own_edges_eV": {"r²SCAN+rVV10": {"top": {"ionisation_energy": 5.7, "electron_affinity": 1.88}, "bottom": {"ionisation_energy": 6.05, "electron_affinity": 2.23}, "gap": 3.82}, "one-shot HSE06": {"top": {"ionisation_energy": 6.33, "electron_affinity": 1.41}, "bottom": {"ionisation_energy": 6.67, "electron_affinity": 1.75}, "gap": 4.92}}, "r²SCAN+rVV10_sites": [{"what": "N", "depth_under_the_top_layer_A": 13.9, "as": "1 N on 4 cations at 2.14 Å, -1.68 e"}, {"what": "O vacancy", "depth_under_the_top_layer_A": 16.11, "distances_to_those_before_A": [4.08]}, {"what": "N", "depth_under_the_top_layer_A": 15.77, "distances_to_those_before_A": [2.8, 3.19], "as": "1 NH on 3 cations at 2.26 Å, -1.23 e"}]}}, "r²SCAN+rVV10_structure_with_the_dopants_in_the_bottom_layer": {"cell_A": [[7.142, 0.0, 0.0], [3.541, 6.355, 0.0], [0.0, 0.0, 32.9]], "fractional_positions": {"H": "0.6253 0.6336 0.7869; 0.7504 0.9179 0.2131", "O": "0.5830 0.5875 0.7630; 0.0762 0.2920 0.7520; 0.6483 0.1836 0.7454; 0.1356 0.6555 0.7435; 0.4779 0.9651 0.7302; 0.0112 0.0062 0.7068; 0.4715 0.5034 0.6964; 0.8457 0.5941 0.6946; 0.2691 0.2762 0.6712; 0.7381 0.9740 0.6618; 0.3269 0.8646 0.6586; 0.8154 0.3132 0.6547; 0.1390 0.6610 0.6388; 0.6711 0.6824 0.6169; 0.1341 0.1817 0.6076; 0.5153 0.2723 0.6043; 0.9233 0.9594 0.5810; 0.3918 0.6642 0.5729; 0.9879 0.5466 0.5696; 0.4748 0.9973 0.5646; 0.7985 0.3437 0.5492; 0.3319 0.3639 0.5273; 0.7924 0.8611 0.5175; 0.1704 0.9589 0.5147; 0.5810 0.6408 0.4918; 0.0505 0.3488 0.4833; 0.6486 0.2285 0.4799; 0.1353 0.6798 0.4752; 0.4570 0.0271 0.4596; 0.9916 0.0478 0.4376; 0.4526 0.5425 0.4280; 0.8279 0.6428 0.4250; 0.2423 0.3233 0.4014; 0.7097 0.0323 0.3941; 0.3094 0.9097 0.3906; 0.7946 0.3635 0.3849; 0.1173 0.7110 0.3706; 0.6495 0.7302 0.3483; 0.1127 0.2153 0.3376; 0.4941 0.3217 0.3348; 0.8913 0.0116 0.3127; 0.3808 0.6982 0.3031; 0.4577 0.0427 0.2975; 0.7596 0.4058 0.2648; 0.3160 0.3920 0.2515; 0.1402 0.0080 0.2474", "Hf": "0.3225 0.3192 0.7288; 0.3256 0.7917 0.7217; 0.0045 0.9962 0.6379; 0.9884 0.4848 0.6364; 0.6649 0.6752 0.5489; 0.6525 0.1637 0.5451; 0.3245 0.3582 0.4591; 0.3120 0.8460 0.4560; 0.9834 0.0399 0.3702; 0.9746 0.5258 0.3648; 0.6640 0.7176 0.2829; 0.6188 0.2167 0.2760", "Zr": "0.8152 0.3378 0.7221; 0.8114 0.8676 0.7206; 0.4842 0.5329 0.6327; 0.4709 0.0257 0.6290; 0.1405 0.2200 0.5429; 0.1315 0.7074 0.5401; 0.8017 0.9001 0.4534; 0.7904 0.3922 0.4500; 0.4581 0.5845 0.3637; 0.4517 0.0719 0.3614; 0.1306 0.2590 0.2750; 0.1016 0.7673 0.2726", "N": "0.9758 0.5817 0.3008; 0.7660 0.9059 0.2440"}}, "notes_on_the_results": {"doubts": ["With the host's own atoms put back, the film with the dopants in the top layer relaxes in PET-MAD to 0.31 eV over the undoped film, so its values probably include a lasting rearrangement of the host or its protons.", "With the host's own atoms put back, the film with the dopants in the bottom layer relaxes in PET-MAD to 0.72 eV over the undoped film, so its values probably include a lasting rearrangement of the host or its protons."]}, "run_times": ["a crystal's r²SCAN+rVV10 relaxation in VASP, with steps from PET-MAD (12 atoms): 281 s on 16 vCPUs (Intel Xeon).", "a search of the faces with the learned potential PET-MAD, 4 runs (72 to 75 atoms): 229 to 532 s each on 16 vCPUs (AMD EPYC, Intel Xeon).", "a film's r²SCAN+rVV10 relaxation in VASP, with steps from PET-MAD, 16 runs (74 to 75 atoms): 620 to 2,388 s each on 16 vCPUs (AMD EPYC, Intel Xeon).", "a search of the dopants' sites with the learned potential PET-MAD, 16 runs (74 atoms): 238 to 513 s each on 32 vCPUs (AMD EPYC, Intel Xeon).", "a film's single points in VASP, in r²SCAN+rVV10, r²SCAN, PBEsol and the LDA, with Bader's charges by critic2, 4 runs (74 to 75 atoms): 1,502 to 1,866 s each on 16 vCPUs (AMD EPYC).", "a film's one-shot HSE06 single point in VASP, after one in r²SCAN+rVV10, 4 runs (74 to 75 atoms): 1,194 to 2,942 s each on 32 vCPUs (AMD EPYC).", "a crystal's single points in VASP, in r²SCAN+rVV10, r²SCAN, PBEsol and the LDA, with Bader's charges by critic2 (12 atoms): 248 s on 8 vCPUs (AMD EPYC).", "a crystal's one-shot HSE06 single point in VASP, after one in r²SCAN+rVV10 (12 atoms): 248 s on 8 vCPUs (AMD EPYC).", "a molecule's r²SCAN+rVV10 relaxation in VASP, and its single points in the other functionals, 2 runs (3 to 4 atoms): 344 to 457 s each on 16 vCPUs (AMD EPYC, Intel Xeon).", "a search of the dopants' sites with the learned potential PET-MAD (74 atoms): 103 s on 8 vCPUs (AMD EPYC)."]}